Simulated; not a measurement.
{"step": "Al(CH3CH(CH2)CH3)2I* → Al(CH3CH(CH2)CH3)I* + CH3CH(CH2)CH3*", "abbreviations": {"CH3CH(CH2)CH3": "isobutyl, C4H9"}, "face": "Al₃Ti(110)", "about": "Part of a network of reactions for the thermal atomic layer deposition of Al3Ti on itself. The slab was cut from the crystal at rev-vdW-DF2's lattice (a = 3.833, c = 8.610 Å), and is 8.1 Å thick, with its lowest 57% of atoms held and Al outermost. In rev-vdW-DF2 it had the lowest surface energy of 23 endings of 9 low-index faces that aren't polar, each in its smallest cell, at chemical potentials midway between those of the film's equilibria with its two neighbouring solids. In rev-vdW-DF2's tests of this slab with Cl, CO and an adatom, a finer k-mesh than the energies' moved an energy of adsorption by up to 0.03 eV (1.9%), a wider cell (where the site was the same) by 0.007 eV (0.5%), and more held layers by 0.07 eV (4.5%), where the percentages are of those energies' mean size.", "method": "Plane-wave PAW DFT in our DFT code. rev-vdW-DF2 made the structures and vibrations, from starts that learned potentials proposed, and r²SCAN+rVV10, optB88-vdW and RPBE are single points on those structures. optB88-vdW is close kin to rev-vdW-DF2, so their agreement shows little, and RPBE has no dispersion, so it binds large fragments too weakly. A star marks what is adsorbed. Each fragment is alone in its cell on a clean face, where a film that grows is crowded and rough. Energies are electronic, with no zero-point energy unless they say so. The slab is Al88Ti24, with its lowest 64 atoms held, in a cell of 1.87 nm² by 27.5 Å, with a dipole correction. Its k-mesh is 2×2 shifted for structures and 2×2 shifted for energies, which are extrapolated from a Gaussian smearing of 0.2 eV. Each energy had a search for lower electronic states. rev-vdW-DF2's also tested for a magnet, and the other methods have spin only where it found one. Wavenumbers are with the slab held still, so by the reduced mass the stretch of a bond to one of its atoms is too low, by up to about half where that atom is much the lighter. Reactants and products are each at their lowest found, and apart, from runs that aren't among those timed here. Free molecules and solids were relaxed in rev-vdW-DF2 too, in cells and meshes of their own, and each method has one cutoff for them and the slab. Atoms count as bonded within 1.22 times the sum of their covalent radii plus 0.1 Å, and hollows of different stacking aren't told apart.", "search": "The learned potential PET-MAD began 18 scans and 40 guesses with the bonds half made, and refined the lowest, which it also tried at 24 other places. Another learned potential climbed from 32 copies of the lowest tops. DFT tried 5 of the lowest paths, and a lower one may exist. Moves between sites and conformers are taken to be faster than the step. One calculator jumped between all these structures, which is the likely cause of any warning on its trajectory's energy.", "known_errors": ["Against 15 barriers of small molecules on Ru, Rh, Ir and NiAl, derived from measurements (three are those of functionals that match molecular beams, one of them RPBE), the mean absolute error was 0.41 eV (46% of the mean size) in rev-vdW-DF2, 0.50 (55%) in r²SCAN+rVV10, 0.35 (39%) in optB88-vdW and 0.16 (18%) in RPBE. On average rev-vdW-DF2 put the 7 from the gas 0.56 eV (77%) too low, the 5 splittings on the surface 0.29 eV (31%) too low and the 3 recombinations 0.28 eV (22%) too high. In rev-vdW-DF2, 29 differences between them of over 0.2 eV (0.87 on average) were 58% off, and 86% had the right sign. So rev-vdW-DF2 missed our pass mark (0.2 eV and 25%, with differences under 50% off and 85% right in sign). RPBE met it. Trends between faces are barely tested. No measured case had a halogen, a precursor or a large ligand, or was on Mo or a silicide.", "In all 26 whole reactions that were checked against tabulated enthalpies (of metal halides, carbonyls and RuO₄), all four methods put the way from the gaseous precursor to the film too far uphill, by a mean 1.6 to 1.9 eV a molecule (47% to 57% of the mean size). Their spread doesn't show this error, and how it's shared among the steps is unknown.", "A random 162 steps were searched again on PET-MAD alone, about three times as hard and from another seed. In rev-vdW-DF2 its top was over 0.1 eV lower (about 14% of a typical barrier) in 24, and that much higher in 11. Only 10 of the lower ones were converged saddles that lead to the products, and those were at most 0.5 eV lower.", "As a test of the program alone, VASP made r²SCAN+rVV10 single points on the same structures for 1099 steps of smaller fragments without spin. Its barriers differed from our DFT code's by a mean 0.004 eV (0.6% of their mean size), and by at most 0.03."], "outcome": "On the lowest proposed path DFT found no saddle, and its start relaxed straight to the products. The top is no stationary point: DFT relaxed it with its reacting coordinates held where PET-MAD's path was highest, and with springs on any other bond within the adsorbate that was about to part.", "top_above_the_reactants_eV": {"rev-vdW-DF2": -0.08, "r²SCAN+rVV10": -0.05, "optB88-vdW": -0.08, "RPBE": 0.01, "range": "0.09 eV, of values near zero (0.03 eV without RPBE)"}, "top_above_the_free_molecule_eV": {"rev-vdW-DF2": -1.56, "r²SCAN+rVV10": -1.63, "optB88-vdW": -1.58, "RPBE": -0.02, "range": "1.61 eV, 134% of their mean size (0.07 eV without RPBE)", "signs": "too near zero to tell"}, "reaction_energy_eV": {"rev-vdW-DF2": -0.29, "r²SCAN+rVV10": -0.2, "optB88-vdW": -0.3, "RPBE": -0.5, "range": "0.30 eV, 93% of their mean size (0.10 eV without RPBE)", "signs": "agree"}, "rates": {"about": "By transition-state theory, at kT/h over the highest in free energy of the top and the two sides, with no tunnelling, diffusion or count of equivalent paths. Where two fragments meet, a constant is per site, and is to be multiplied by both coverages. The adsorbate's atoms vibrate harmonically on a rigid slab, with imaginary modes and those under 50 cm⁻¹ raised to that, which understates the entropy of what is loosely bound.", "°C": [200, 300, 400], "forward": {"rev-vdW-DF2_zero_point_change_to_the_top_eV": -0.01, "rev-vdW-DF2_prefactor_over_the_top_at_300_°C_per_s": "3.8e+12", "log10_rate_constant_per_s": {"rev-vdW-DF2": [13.0, 13.1, 13.1], "r²SCAN+rVV10": [13.0, 13.1, 13.1], "optB88-vdW": [13.0, 13.1, 13.1], "RPBE": [12.6, 12.6, 12.6], "range": [0.4, 0.5, 0.5], "range_without_RPBE": [0.0, 0.0, 0.0]}}, "backward": {"rev-vdW-DF2_zero_point_change_to_the_top_eV": 0.02, "rev-vdW-DF2_prefactor_over_the_top_at_300_°C_per_s": "6.4e+11", "log10_rate_constant_per_s": {"rev-vdW-DF2": [8.8, 9.5, 10.0], "r²SCAN+rVV10": [9.7, 10.2, 10.5], "optB88-vdW": [8.8, 9.4, 9.9], "RPBE": [6.2, 7.2, 7.9], "range": [3.5, 3.0, 2.6], "range_without_RPBE": [0.9, 0.8, 0.6]}}, "from_the_gas": {"about": "Of an ideal gas that is trapped at every collision, and then either leaves or takes this step, on 15 sites a nm².", "collisions_per_site_and_s_at_10_Pa": [4900.0, 4500.0, 4100.0], "log10_chance_per_collision": {"rev-vdW-DF2": [0.0, 0.0, 0.0], "r²SCAN+rVV10": [0.0, 0.0, 0.0], "optB88-vdW": [0.0, 0.0, 0.0], "RPBE": [-6.6, -6.5, -6.4], "range": [6.6, 6.5, 6.4], "range_without_RPBE": [0.0, 0.0, 0.0]}}}, "in_rev-vdW-DF2": {"apart": {"Al(CH3CH(CH2)CH3)2I*": "Al to 3 Al and 1 Ti; C to 1 Al; I to 1 Al", "Al(CH3CH(CH2)CH3)I*": "Al to 4 Al and 1 Ti; I to 1 Al", "CH3CH(CH2)CH3*": "C to 1 Al"}, "along_the_path": {"top": {"eV_against_the_top_on_the_structures_mesh": 0.0, "parting_Al1–C15_Å": 2.52, "bonded": "Al to 4 Al and 1 Ti; C to 1 Al; I to 1 Al"}, "after": {"eV_against_the_top_on_the_structures_mesh": -0.23, "parting_Al1–C15_Å": 3.48, "bonded": "Al to 4 Al and 1 Ti; C to 1 Al; I to 1 Al"}}, "at_the_top": {"bonds_to_the_slab_Å": {"Al1–Al(s)": [2.68, 2.93, 3.04, 3.17], "Al1–Ti(s)": [2.75], "C15–Al(s)": [2.13], "I28–Al(s)": [2.77]}, "own_bonds_Å": {"Al1–C2": 2.01, "C2–C5": 1.53, "C5–C7": 1.53, "C5–C11": 1.53, "Al1–C15": 2.52, "C15–C18": 1.54, "C18–C20": 1.53, "C18–C24": 1.53, "Al1–I28": 2.96}, "bader_charge_e": -1.13, "bader_charges_e": {"Al1": 1.09, "C2": -0.64, "C5": 0.07, "C7": 0.02, "C11": 0.01, "C15": -0.78, "C18": 0.09, "C20": 0.02, "C24": 0.01, "I28": -0.69}, "work_function_eV": {"clean": 4.31, "with_it": 4.26}, "d_band_centre_of_the_bonded_atoms_when_clean_eV": 1.23, "largest_move_of_a_slab_atom_Å": 0.22, "wavenumbers_cm-1": "81i 24 29 48 56 60 72 77 90 92 105 124 145 147 193 208 238 246 249 269 289 341 373 379 394 414 493 571 603 637 804 805 889 903 921 930 939 943 985 1001 1046 1054 1142 1144 1153 1160 1183 1194 1288 1295 1302 1312 1338 1346 1359 1363 1369 1382 1417 1428 1432 1435 1443 1446 1446 1451 2804 2818 2874 2904 2908 2919 2926 2927 2931 2937 2962 2966 2988 2988 2993 2994 2994 3004", "structure_Å": "Al1 0.00 0.00 1.49; C2 1.07 -0.74 3.02; H3 2.05 -0.22 2.95; H4 0.62 -0.41 3.98; C5 1.34 -2.25 3.07; H6 1.66 -2.57 2.05; C7 2.50 -2.58 4.01; H8 2.26 -2.28 5.05; H9 3.42 -2.06 3.71; H10 2.71 -3.67 4.02; C11 0.09 -3.05 3.45; H12 -0.75 -2.87 2.75; H13 0.30 -4.13 3.45; H14 -0.27 -2.76 4.45; C15 0.52 2.33 2.32; H16 0.94 3.32 2.05; H17 1.43 1.78 2.62; C18 -0.36 2.57 3.55; H19 -0.74 1.60 3.93; C20 0.49 3.19 4.67; H21 0.89 4.16 4.34; H22 1.34 2.55 4.93; H23 -0.11 3.36 5.58; C24 -1.57 3.44 3.24; H25 -2.17 3.64 4.15; H26 -1.26 4.42 2.84; H27 -2.24 2.96 2.51; I28 -2.67 -0.32 2.74; Ti(s) -0.05 -0.22 -1.25; Al(s) 2.38 0.61 -0.10; Al(s) -2.48 -1.04 0.07; Al(s) 0.16 2.35 0.21; Al(s) -0.33 -2.74 -0.06"}}, "notes": ["Whatever has over nine atoms other than H is in a wider cell than the rest. Each energy is taken against its own cell's clean slab.", "No barrier was sought between the gas and its adsorbed state.", "In rev-vdW-DF2, r²SCAN+rVV10, optB88-vdW the top lies below the reactants or the products, so the barrier is only the rise to the higher of those."], "run_times": ["a search for a fragment's poses with the learned potential PET-MAD (140 atoms): 1,115 s on 16 vCPUs (AMD EPYC).", "a search for a step's saddles with the learned potential PET-MAD (140 atoms): 1,560 s on 16 vCPUs (Intel Xeon).", "rev-vdW-DF2 search for a saddle and its ends in our DFT code, with the learned potential PET-MAD choosing the steps, 2 runs (140 atoms): 1,250 to 1,296 s each on 16 vCPUs (Intel Xeon).", "rev-vdW-DF2 relaxation of a slab in our DFT code (112 atoms): 39 s on 16 vCPUs (AMD EPYC).", "rev-vdW-DF2 single point on a slab in our DFT code, with a search for lower electronic states, 3 runs (112 to 140 atoms): 21 to 208 s each on 16 vCPUs (AMD EPYC).", "r²SCAN+rVV10 single point on a slab in our DFT code, with a search for lower electronic states, 2 runs (112 to 140 atoms): 104 to 121 s each on 16 vCPUs (AMD EPYC).", "optB88-vdW single point on a slab in our DFT code, with a search for lower electronic states, 2 runs (112 to 140 atoms): 41 to 50 s each on 16 vCPUs (AMD EPYC, Intel Xeon).", "RPBE single point on a slab in our DFT code, with a search for lower electronic states, 2 runs (112 to 140 atoms): 27 to 107 s each on 16 vCPUs (AMD EPYC, Intel Xeon).", "searches for saddles and their ends with a learned potential, and not DFT (140 atoms): 39 s on one shared H100.", "rev-vdW-DF2 force constants of an adsorbate by finite differences in our DFT code, 5 runs (140 atoms): 800 to 1,828 s each on 16 vCPUs (AMD EPYC, Intel Xeon)."]}